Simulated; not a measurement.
{"material": "amorphous SiO₂/largely crystalline HfO₂ with an oxide layer of 75% Al and 25% Po", "family": "dipole layers between amorphous silica and largely crystalline hafnia", "design": {"dopant": "Po", "codopant": "Al", "share": 75}, "added_cations_1e14_per_cm2": {"Al": 5.44, "Po": 1.81}, "method": "Learned potentials made this structure. NEP89 quenched the two films, and PET-MAD relaxed them, and then, with every mass set to 25 u, melted the middle of the stack at 5000 K, held it at 3200 K for 4.5 ps, cooled it to 1400 K in 9 ps and then to 100 K, and relaxed it. r²SCAN in our DFT code at 500 eV (PAW, Γ point, dipole correction) then relaxed it for up to 12 steps, towards 0.12 eV/Å. Atoms tagged 0 stayed where the potentials put them, and those tagged 2 moved as one body. The undoped stacks' and crystalline oxides' values were calculated beforehand in our DFT code, with the same PAW files. A threshold shift is the vacuum step of a blank, which is the same stack with a layer of HfO₂, less this stack's.", "check_against_measurements": {"summary": "This method missed its check against measured shifts twice. At first, against the stack with no layer, only three of La, Al, Y, Mg and Sc had the right sign, where four were asked. The blank was brought in after that, and Ti, Ta, Sr and three lanthanides were tried, the last with Y standing in for them in the melt. Differences between layers were then 0.32 V off (root mean square), where 0.25 was allowed and predicting no change gives 0.44. Against the blank, ten of the 11 shifts were too negative, and two of the three measured as positive weren't reproduced. The most negative shift was about twice the largest reported for it, and for the four new elements with negative measured shifts, differences were no better than predicting none. So the check supports a large change's direction, and not its size. Most measured doses are unknown, and two values are inferred from abstracts. The other elements, and the gap, thickness and energy, are unchecked.", "properties": {"threshold shift": {"bar": "missed, with differences between layers 0.32 V off, where 0.25 was allowed and predicting no change gives 0.44, and two of three measured positive shifts not reproduced", "least_change_taken_as_resolved": "0.75 V"}}}, "limits": "There is no silicon channel, gate metal or fixed charge, and the layer was put at the interface by hand. The potentials have no explicit long-range electrostatics. PET-MAD's energies favour large dipoles more than r²SCAN's do, so it probably exaggerates differences between layers. The slab's free faces can set its gap. The melt's height is fixed by an assumed volume for each oxide, which the added thickness mostly repeats.", "zero_of_the_shifts": "The blank only adds HfO₂ to HfO₂, which should shift nothing, yet its vacuum step lies 0.26 ± 0.05 V from that of the stack with no layer, for an unknown cause. So the zero of these shifts is unsure by about that much, and those from the blank were mostly more negative than the measured ones.", "cells": 126, "threshold_shift_V": {"mean": -0.368, "standard_error": 0.079}, "added_thickness_angstrom": {"mean": 2.23, "standard_error": 0.02}, "slab_gap_r2SCAN_plus_HSE06_opening_eV": {"mean": 3.987, "standard_error": 0.071}, "energy_per_cation_from_crystalline_oxide_eV": {"mean": 0.273, "standard_error": 0.032}, "single_cells_shifts_V": [-0.04, -0.64, 0.31, -0.83, 0.05, 0.85, -2.78, -0.06, -2.25, -0.67, -0.03, -1.41, -0.19, -0.36, -0.3, 0.96, -1.16, 0.3, 0.86, -0.66, -0.42, -0.83, -0.02, -0.4, 0.61, -0.77, -1.08, -1.45, -2.29, 0.34, -1.61, 0.28, -0.89, -1.13, -1.09, -1.27, -0.12, -0.57, -0.23, 0.54, 0.2, -0.86, -1.16, -1.37, 0.14, 0.02, 0.91, -1.06, -0.24, 0.32, -2.01, 0.57, 0.25, 0.52, -0.17, -1.07, -0.75, -0.57, -2.84, 0.44, 0.52, -0.48, 0.03, -0.54, -1.43, -0.97, -0.04, 0.3, -0.55, 0.05, -0.61, 0.86, 0.31, 0.1, 0.17, 0.6, -0.7, -1.21, -0.23, 1.22, -0.51, -1.19, 0.3, -0.61, 0.33, -0.19, 0.19, 0.37, -0.14, 0.42, -1.86, 0.46, -0.14, 0.92, -0.76, -1.8, -1.98, -1.43, -2.14, 0.12, -0.66, 0.96, -2.28, -0.25, -0.23, 0.06, -0.21, -0.46, -0.02, 0.3, -0.75, 0.43, 0.61, 0.48, -0.71, 0.12, -0.19, -3.4, -0.3, 0.52, -0.95, 0.14, 0.36, -0.05, 1.02, 0.43], "report": "Means over 126 cells, each ± its standard error. Learned potentials melted, quenched and relaxed them, and r²SCAN relaxed their middles further.\nLeft out: 1 because the gap was under 0.2 eV; 1 because an atom of the melt reached an outer face.\nThreshold shift from the blank: −0.37 ± 0.08 V. Single cells scatter by 0.88 V, with quartiles of −0.83, −0.20 and +0.30 V.\nThat is a dipole of −0.13 ± 0.03 D for each added cation, counted positive where the hafnia's side is positive.\nFrom the stack with no layer, the shift would be −0.11 ± 0.08 V. The check against measurements didn't settle which zero is better.\nFormal ionic charges on the same atoms, with no electronic screening, would give −3.38 ± 0.39 V from the blank.\nIn 4 of the cells, HSE06 at fixed atoms moves the shift by −0.04 ± 0.02 V. That isn't included.\nMeasured with Al alone, in other stacks: +40 mV for each 10¹⁴/cm² (Suarez-Segovia et al., IEEE Electron Device Letters), and +0.12 V for 0.56 nm of its oxide (Zheng et al., IEEE Transactions on Electron Devices, 2022).\nNo measured shift was compared for Po.\nAl: effective coordination number 4.1, with Al–O bonds of 1.79 Å. Of its oxygens, 38% also bind Si and 57% Hf. Its depths have a standard deviation of 1.8 Å.\nPo: effective coordination number 3.5, with Po–O bonds of 2.07 Å. Of its oxygens, 34% also bind Si and 50% Hf. Its depths have a standard deviation of 2.0 Å.\nAgainst the stack with no layer, Si–O–Si bridges change by −2.3 ± 0.2 a cell, and oxygens on just one Si by +4.6 ± 0.4. Against the blank, whose HfO₂ itself opens about two bridges, they change by −0.2 ± 0.2 and +0.5 ± 0.3.\nCells with an O–O bond: 1.\nThickness added to the stack with no layer: +2.23 ± 0.02 Å. The melt was held 2.21 Å taller, by an assumed 30.5 Å³ for each added cation with its oxygen, so this thickness mostly repeats an input.\nGap of the whole slab: 3.99 ± 0.07 eV, against 5.09 in the blank. It is r²SCAN's mean of 3.00 eV, plus the 0.99 eV that HSE06 adds in 4 of the cells.\nIn r²SCAN the highest filled state lies 94% on O, with 38% in the two unmelted outer layers. In r²SCAN the lowest empty state lies 46% on O, 44% on Po, 6% on Hf, with 4% in the two unmelted outer layers. A state's shares are as our DFT code divides it among the atoms, and another division would give other shares.\nEnergy to take in a cation from Al₂O₃ (space group 167, relaxed in r²SCAN in VASP) and PoO₂ (space group 225, relaxed in r²SCAN in VASP): +0.27 ± 0.03 eV. It includes what the fast quench leaves in the glass.\nr²SCAN's root mean square force on the melted atoms was 0.31 eV/Å before it relaxed them. The largest force left in a cell has a median of 0.10 eV/Å, and is at most 6.56.", "run_times": ["melt and quench of 2 cells with the learned potential PET-MAD, 64 runs (165 atoms): 3,810 to 7,407 s each on 4 vCPUs (AMD EPYC).", "r²SCAN relaxation in our DFT code, 127 runs (165 atoms): 298 to 1,766 s each on 16 vCPUs (AMD EPYC, Intel Xeon).", "HSE06 single point in our DFT code, 4 runs (165 atoms): 636 to 881 s each on 16 vCPUs (AMD EPYC, Intel Xeon)."]}